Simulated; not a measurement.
{"formula": "Mg2Pd6B", "space_group": "Fm-3m", "property": "electric field gradients and quadrupole couplings", "method": {"name": "r²SCAN", "program": "our DFT code", "known_error": "In our tests on 74 crystals, 83 quadrupole couplings of various elements lay typically 10% from the measured ones, and within 25% four times in five, though small ones can be far off."}, "notes": ["The gradients are for atoms at rest. Vzz is the tensor's principal value of largest size. A coupling is the size of eQVzz/h, for the isotope's tabulated quadrupole moment Q (Stone, IAEA, INDC(NDS)-0833, 2021).", "The gradient at Pd is what is left of large parts that cancel. In our repeats of gradients over 0.3 × 10²¹ V/m² that passed our other checks, our DFT code's and VASP's sizes differed by over a quarter at 3 of 36 sites of Pd and 12 of 55 of Pt."], "structure": {"cell": {"a": 8.055}, "sites": [["Mg", "8c", 0.25, 0.25, 0.25], ["Pd", "24e", 0.2563, 0, 0], ["B", "4a", 0, 0, 0]], "relaxed_in": "r²SCAN", "starting_structure": "a calculated one from the Alexandria database"}, "values": {"sites": {"Mg": {"Vzz_1e21_V_per_m2": 0.0}, "Pd": {"Vzz_1e21_V_per_m2": -3.37, "asymmetry": 0.0, "Vzz_axis": "along ⟨100⟩ (towards a neighbouring B)", "isotope": "105Pd", "quadrupole_coupling_size_MHz": 53.8, "highest_NQR_line_MHz": 16.2}, "B": {"Vzz_1e21_V_per_m2": 0.0}}}, "ground_state": {"method": "r²SCAN", "program": "our DFT code", "energy_above_hull_meV_per_atom": 0, "magnetic_order": "none"}, "notes_on_the_results": {"notes": ["Among the atoms of Pd, Vzz lies along 3 different directions.", "By Löwdin's projections, Pd's d orbitals hold 9.42 electrons, and dxy + dx²−y² − (dxz + dyz)/2 − dz² is +0.22, with z along the axis of Vzz. These counts move charge from anions to cations, so they compare only between sites with like neighbours, and to about 0.03 electron. A positive imbalance makes Vzz more positive, but uneven p orbitals, which aren't counted, often outweigh it."]}, "run_times": {"this_property": ["Our DFT code, r²SCAN single point with electric field gradients, 2 runs (9 atoms): 10 s (11×11×11 k-mesh) and 18 s (15×15×15 k-mesh) on 4 vCPUs (AMD EPYC).", "Our DFT code, r²SCAN single point (9 atoms, 9×9×9 k-mesh): 7 s on 4 vCPUs (AMD EPYC).", "Together these used 2.3 vCPU-minutes."]}}